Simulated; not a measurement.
{"formula": "Y2S3", "space_group": "P2_1/m", "property": "the gap and the moments in a hybrid functional", "method": {"name": "a hybrid functional, starting from the crystal as relaxed in r²SCAN", "program": "dft", "settings": {"hybrid": "r2SCANh"}, "run_in": "r²SCANh", "as_run": ["The DFT code calculated the crystal as relaxed in r²SCAN, with no atom moved, in r²SCANh, which has 10% exact exchange at every range, with the rest of exchange and correlation from r²SCAN."], "in_general": "Bands and any moments are made self-consistent in the hybrid from the ground state's magnetic order, with atoms held and without spin–orbit coupling. The less a crystal screens, the more exact exchange it needs. In our tests against 125 nonmagnetic solids' measured gaps, HSE06 was mostly nearer where PBE0 gave under 5 eV, which averaged 0.5 too wide. PBE0 was nearer above. Beyond 6.5 eV both fell short. The DFT code gives the levels and the moments, and our own scripts find the band edges among them."}, "notes": ["The DFT code calculated the crystal as relaxed in r²SCAN, with no atom moved, in r²SCANh, which has 10% exact exchange at every range, with the rest of exchange and correlation from r²SCAN."], "structure": {"cell": {"a": 10.201, "b": 4.033, "c": 17.646, "beta": 98.63}, "sites": [["Y", "2e", 0.013, 0.25, 0.101], ["Y", "2e", 0.3112, 0.25, 0.4798], ["Y", "2e", 0.3126, 0.25, 0.7796], ["Y", "2e", 0.3757, 0.25, 0.0699], ["Y", "2e", 0.6702, 0.25, 0.7185], ["Y", "2e", 0.9513, 0.25, 0.3852], ["S", "2e", 0.1323, 0.25, 0.9687], ["S", "2e", 0.1816, 0.25, 0.3184], ["S", "2e", 0.2306, 0.25, 0.6273], ["S", "2e", 0.4484, 0.25, 0.9248], ["S", "2e", 0.4928, 0.25, 0.2319], ["S", "2e", 0.5491, 0.25, 0.5757], ["S", "2e", 0.7897, 0.25, 0.8687], ["S", "2e", 0.8619, 0.25, 0.2177], ["S", "2e", 0.8844, 0.25, 0.5327]], "relaxed_in": "r²SCAN", "starting_structure": "a measured one from the Crystallography Open Database"}, "values": {"band_gap_by_r²SCANh_in_eV": 2.45}, "notes_on_the_results": {"notes": ["Band gap (r²SCANh): 2.45 eV, direct, at Γ. r²SCAN's own gap is 1.87 eV, and direct."]}, "run_times": {"this_calculation": ["r²SCANh single point with band energies (30 atoms, 18 k-points, bands at 3 k-points): 36 s on 32 vCPUs (AMD EPYC)."]}}